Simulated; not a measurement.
{"formula": "Nd2Ti2O5S2", "space_group": "I4/mmm", "property": "point defect", "of": {"defect": "Nd on Ti's site"}, "method": {"name": "r²SCAN supercell at one k-point, searched from several starting structures in PBEsol, relaxed in VASP, given its energies by single points in our DFT code, corrected for its size, and set against HSE06's band edges, with the 4f electrons of Nd held in the core, as many as Nd³⁺ has", "program": "VASP 6.6.1 for the supercells' structures, with our DFT code for their energies, our DFT code for the band edges and the permittivity, and pydefect 0.10.1 for the correction", "known_error": "This sort of defect wasn't checked systematically, but donors' levels deeper than 0.1 eV were 0.4 eV from measured ones on average, and anion vacancies' 0.6 eV; any level at which the 4f shell of Nd gains or loses an electron is missing, and so is any charge that needs one; formation energies were 0.5 eV off for Schottky and Frenkel pairs, nearly all in halides, and a like calculation of neutral oxygen vacancies was 0.8 eV off. All those tests but the oxygen vacancies' had VASP's energies for the supercells, and not our DFT code's. The cells weren't relaxed again in our DFT code, which would usually change the energies only slightly."}, "notes": ["Charges from +1 to −1 were calculated, in a supercell of 99 atoms whose images lie 11.5 Å apart. There, at one mean-value k-point, away from Γ, VASP relaxed ten defect structures with PBEsol, and then, with r²SCAN, the best at each charge that the defect held. A relaxation stops, often at its first step in the second functional, once it is predicted to gain under 4 meV more in the first or 8 meV in the second, and that gain is counted. One that runs out of steps may have up to 50 meV left. The size correction (after Kumagai and Oba) uses a static permittivity of 24 to 117 by axis.", "Aligned by the mean electrostatic potential, HSE06's valence-band top lies 0.37 eV below r²SCAN's, and its conduction-band bottom 0.45 eV above r²SCAN's, whose gap is 1.20 eV with the supercell's settings. The 4f electrons of Nd are held in the core, so any band edge, level or trapping that they would bring is left out. Unless it is said below, a deep level stays put while those edges move, so its depth changes by that edge's shift.", "Only the nearest neighbours are listed, so longer bonds may be left out.", "The remaining notes are on the crystal's structure and ground state.", "Nd is calculated as trivalent, with its 4f electrons held in the core, so their moment and levels are left out. Its PAW file is pslibrary's, regenerated with an added f projector that was set by agreement with VASP.", "The gap in r²SCAN is typically 20 to 30% too narrow, by our tests."], "caution": "Some of these results are doubtful; see the notes after them.", "values": {"host_band_gap_eV": 2.03, "stable_charges": [0, -1], "transition_levels": [{"charges": "0/-1", "above_valence_band_eV": 0.0, "below_conduction_band_eV": 2.03, "kind": "shallow acceptor"}], "formation_energy_with_fermi_level_at_valence_band_top_eV": {"0": 2.5, "-1": 2.5}, "formation_energy_with_fermi_level_in_mid_gap_eV": 1.48, "growth_for_these_energies": {"favours_the_defect": "most", "chemical_potentials_from_elements_at_0_K_eV": {"Nd": -5.99, "Ti": -5.3}, "in_equilibrium_with": ["solid Nd₁₀S₁₉ from the Materials Project", "solid Nd₂O₂S from the Materials Project", "solid Nd₂Ti₂O₇ from the Materials Project"]}, "opposite_growth": {"chemical_potentials_from_elements_at_0_K_eV": {"Nd": -3.99, "Ti": -1.98}, "in_equilibrium_with": ["solid TiO₂ from the Materials Project", "solid Ti₃S₄ (structure by analogy)"], "adds_to_formation_energy_eV": 1.32}}, "structure": {"cell": {"a": 3.847, "c": 23.306}, "sites": [["Nd", "4e", 0, 0, 0.3349], ["Ti", "4e", 0, 0, 0.0769], ["O", "2a", 0, 0, 0], ["O", "8g", 0, 0.5, 0.0958], ["S", "4e", 0, 0, 0.2032]], "relaxed_in": "r²SCAN", "starting_structure": "a measured one from the Crystallography Open Database"}, "ground_state": {"method": "r²SCAN", "program": "our DFT code", "energy_above_hull_meV_per_atom": 0, "magnetic_order_without_4f_moments": "none"}, "notes_on_the_results": {"notes": ["The formation energies and levels are from single points in our DFT code with r²SCAN, at the same k-point, on the structures that VASP relaxed: the perfect cell's and the defect's at charges of +1 and −1. The elements' energies are our DFT code's too, as the chemical potentials are. The structures, the spins, the orbitals that decide which states count and the band masses are VASP's. So are r²SCAN's own gap and band edges above. Our DFT code holds the 4f electrons of Nd in the core too, with an f projector that was set by agreement with VASP.", "The level (0/−1) is shallow: no deeper state of its hole was found by a search that began in PBEsol, and a hydrogen-like model with a calculated band mass of 0.75 free-electron masses binds it by under 0.01 eV.", "At a charge of −1, it has 5 O at 2.10 to 2.28 Å, where Ti had 5 O at 1.79 to 1.97 Å.", "With the Fermi level at the valence-band top, the formation energy is 5.85 eV at a charge of +1. By these runs that charge is never stable, and in a larger cell the defect may not keep it.", "O₂ is taken as no richer than at 1000 K and 1 bar, and all else is at 0 K. The supercell's shape and volume were held, and the strain around this Nd reaches its images, so the formation energies may be too high or too low."]}, "run_times": {"this_property": ["Our DFT code, r²SCAN single point (11 atoms, 49 k-points): 8 s on 4 vCPUs (Intel Xeon).", "Our DFT code, HSE06 single point with band energies (11 atoms, 147 k-points, bands at 2 k-points): 2.1 min on 16 vCPUs (Intel Xeon).", "Our DFT code, r²SCAN single point with band energies (11 atoms, 144 k-points, bands at 4 k-points): 9 s on 4 vCPUs (Intel Xeon).", "Our DFT code, r²SCAN DFPT Γ-point phonons, permittivity and Born charges with their ground state (11 atoms, 128 k-points, 512-point k-mesh for the field's response in a reduced basis, 1,536-point k-mesh for the sum of the electric susceptibility): 11 min on 16 vCPUs (AMD EPYC).", "pydefect, finite-size charge corrections, 13 runs: 2 to 4 s each on 4 vCPUs, summing to 33 s.", "Our DFT code, r²SCAN single point, 3 runs (99 atoms, 1 k-point): from 18 s to 32 s (charged cell) on 16 vCPUs (Intel Xeon), summing to 81 s.", "Its runs, timed or not, include those on the perfect crystal, and any on an element, but not those behind its hull of competing phases."]}}